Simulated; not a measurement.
{"formula": "NdIrGe", "space_group": "Pnma", "property": "relaxed structure and formation energy", "method": {"name": "r²SCAN", "program": "our DFT code", "known_error": "On compounds of trivalent lanthanides with 4f in the core in our tests, it missed measured volumes by 1.5% and five formation enthalpies by 0.1 eV per atom on average. Its competing phases and elements may have used one too. Put on one zero, their energies agreed within 0.13 meV per atom in nine of ten, but about one magnetic run in fifty ended in another state."}, "notes": ["A learned potential took the relaxation's first steps, and DFT finished it. No distortion of lower symmetry was looked for, except any that an order of spins or orbitals brings, so the crystal may be unstable against one.", "The values with spin–orbit coupling rest on a further run, with no atom moved. All the others leave it out. The coupling's change in the states at the Fermi level is from a coarse mesh of k-points, which in our tests left it up to 0.06 per eV per atom off.", "The hull is built from a list of measured and predicted phases of these elements, in the same method. Most of those were relaxed by a learned potential and then loosely by DFT, which in a few left the potential's cell as it was.", "The states at the Fermi level are averaged over about 0.1 eV.", "The formation energy is relative to double hcp Nd, fcc Ir and diamond Ge.", "Nd is calculated as trivalent, with its 4f electrons held in the core, so their moment and levels are left out. Its PAW file is pslibrary's, regenerated with an added f projector that was set by agreement with VASP.", "Holding 4f in the core leaves false steps in formation energy from one lanthanide to the next. The energy above the hull mostly cancels these steps. A frozen 4f shell overstates the lanthanides' contraction. In our r²SCAN tests against measured cells, insulators' volumes were typically 2% too large with Pr or Nd and 1 to 2% too small with Dy to Tm, against 0.5% too large with Y, La or Lu.", "Its values with spin–orbit coupling are our DFT code's without it, plus the changes that VASP finds in r²SCAN, since our DFT code can't add it with our PAW files that hold 4f electrons in the core."], "values": {"formation_energy_eV_per_atom": -0.896, "energy_above_hull_meV_per_atom": 11, "band_gap_eV": 0.0, "states_at_fermi_level_per_eV_per_atom": 0.56, "unenhanced_sommerfeld_coefficient_mJ_per_K2_per_mol_of_atoms": 1.32, "density_g_per_cm3": 11.29, "volume_Å3_per_atom": 20.05, "magnetic_order_without_4f_moments": "none", "formation_energy_with_spin_orbit_eV_per_atom": -0.904, "band_gap_with_spin_orbit_eV": 0.0, "states_at_fermi_level_with_spin_orbit_per_eV_per_atom": 0.53, "dimensions_of_bonding": 3, "is_polar": false, "nearest_neighbours_Å": {"Ir–Ge": 2.59, "Nd–Ir": 2.98}, "neighbours": {"Nd": "6 Ir at 2.98 to 3.33 Å, 6 Ge at 3.10 to 3.24 Å and 4 Nd (2 at 3.69 and 2 at 3.70 Å)", "Ir": "4 Ge (2 at 2.59, 1 at 2.60 and 1 at 2.70 Å) and 6 Nd at 2.98 to 3.33 Å", "Ge": "4 Ir (2 at 2.59, 1 at 2.60 and 1 at 2.70 Å) and 6 Nd at 3.10 to 3.24 Å"}, "shortest_distances_of_other_pairs_Å": {"Ge–Ge": 3.63, "Ir–Ir": 3.85}, "lowest_mixture_of_other_formulas": [{"formula": "Nd4Ir4Ge3", "space_group": "C2/c", "share_of_atoms": 0.367, "formation_energy_eV_per_atom": -0.902, "structure_is_by_analogy": true}, {"formula": "Nd3Ir4Ge4", "space_group": "Immm", "share_of_atoms": 0.367, "formation_energy_eV_per_atom": -0.901, "structure_is_from": "OQMD"}, {"formula": "Nd3Ir2Ge3", "space_group": "Cmcm", "share_of_atoms": 0.267, "formation_energy_eV_per_atom": -0.924, "structure_is_by_analogy": true}], "energy_above_that_mixture_meV_per_atom": 11}, "structure": {"cell": {"a": 7.203, "b": 4.456, "c": 7.498}, "sites": [["Nd", "4c", 0.0164, 0.25, 0.1959], ["Ir", "4c", 0.3036, 0.25, 0.9094], ["Ge", "4c", 0.1779, 0.25, 0.585]], "relaxed_in": "r²SCAN", "before_relaxation": {"source": "a calculated one from the Materials Project", "space_group": "Pnma", "cell": {"a": 7.213, "b": 4.464, "c": 7.473}, "sites": [["Nd", "4c", 0.0169, 0.25, 0.1958], ["Ir", "4c", 0.3044, 0.25, 0.9094], ["Ge", "4c", 0.1782, 0.25, 0.5855]]}}, "notes_on_the_results": {"notes": ["Learned potentials relaxed some other structures of this formula and put them higher, and DFT didn't calculate them, so one may still be lower. The nearest are in space groups I4_1md, P2_13 and P4/nmm, and are estimated to lie about 15, 30 and 35 meV per atom higher.", "The relaxed crystal is itself among the listed phases, one from the Materials Project, and the Materials Project or the COD lists a sample in its space group.", "No lower state came from starting with parallel or opposed spins."]}, "run_times": {"relaxation_and_ground_state": ["Our DFT code, r²SCAN single point, 9 runs (12 atoms): from 16 s (144 k-points, light settings) to 54 s (144 k-points, spin-polarised, light settings) on 4 vCPUs (AMD EPYC), summing to 4.2 min.", "Our DFT code, r²SCAN single point, 4 runs: from 12 s (12 atoms, 400 k-points) to 32 s (24 atoms, 72 k-points, spin-polarised, light settings) on 16 vCPUs (AMD EPYC), summing to 83 s.", "Our DFT code, r²SCAN relaxation (12 atoms, 160 k-points, 7 steps): 16 s on 16 vCPUs (AMD EPYC).", "Our DFT code, r²SCAN single point with band energies (12 atoms, 180 k-points, bands at 190 k-points): 17 s on 16 vCPUs (AMD EPYC)."]}}